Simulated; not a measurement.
{"formula": "MgTe0.378Se0.622", "space_group": "F-43m", "property": "random alloy", "of": {"alloy": "MgTe1-xSex", "x": 0.622}, "method": {"name": "r²SCAN+rVV10 on a special quasirandom cell of 90 atoms, at 0 K and without the entropy of mixing; the gap is HSE06's without spin–orbit coupling, self-consistent on one k-point, plus what a dense mesh adds in the end members, and with degenerate band edges averaged", "program": "The DFT code, and icet 4.0 for the arrangement", "known_error": "In our tests on 14 alloys of tetrahedral semiconductors, the gap (with spin–orbit coupling, where that was calculated) was on average 0.2 eV narrower than the measured one (mostly at low temperature); and six alloys' interaction parameters lay on average 0.03 eV from those fitted to phase diagrams, usually above."}, "notes": ["The distances are means over each shared site's 4 nearest atoms.", "The formation energy is relative to hcp Mg, trigonal Te and trigonal Se."], "caution": "Some of these results are doubtful; see the notes after them.", "values": {"band_gap_eV": 2.99, "band_gap_with_spin_orbit_eV": null, "gap_type": null, "bowing_at_this_x_eV": null, "end_members_gaps_in_this_structure_eV": {"MgTe": 3.33, "MgSe": 3.67}, "mixing_energy_meV_per_atom": 15.1, "interaction_parameter_eV_per_shared_site": 0.128, "formation_energy_eV_per_atom": -1.275, "density_g_per_cm3": 3.53, "volume_Å3_per_atom": 28.61, "volume_above_vegards_law_percent": -0.3, "mean_nearest_neighbour_distances_Å": {"Mg–Te": 2.76, "Mg–Se": 2.59}}, "structure": {"cell": {"a": 6.117}, "sites": [["Mg", "4a", 0, 0, 0], [{"Te": 0.378, "Se": 0.622}, "4c", 0.25, 0.25, 0.25]], "relaxed_in": "r²SCAN+rVV10", "starting_structure": "one between the relaxed MgTe and MgSe, both begun in the structure of MgTe, which is a calculated one from the Open Quantum Materials Database"}, "ground_state": {"method": "r²SCAN+rVV10", "program": "dft", "energy_above_hull_meV_per_atom": 30}, "notes_on_the_results": {"notes": ["The valence top has only 44% of its weight at Γ, unlike an end member's, so the gap counts as neither direct nor indirect. It may be narrower in a larger cell.", "The gap with spin–orbit coupling has no value, since the valence top's levels lie 0.18 eV apart in this cell, and the coupling moves them differently. Taken as it stands, the coupling's change of −0.18 eV would give 2.81 eV.", "The bowing has no value, since a band edge is unlike the end members'. Taken as they stand, the gaps would give 2.32 eV.", "Among measured and predicted phases the hull is of MgSe (Fm-3m) and MgTe (P6_3mc), and lies 15 meV per atom below the end members in this structure, from which the mixing energy is taken.", "The structure is the supercell's average, in MgTe's symmetry, and the atoms lie up to 0.27 Å from its sites. A learned potential took the relaxation's first steps, and DFT finished it."]}, "run_times": {"this_property": ["r²SCAN+rVV10 single point, 3 runs (2 atoms): from 2 s (5×5×5 k-mesh) to 6 s (8×8×8 k-mesh) on 4 vCPUs, summing to 12 s.", "r²SCAN+rVV10 relaxation (2 atoms, 5×5×5 k-mesh, 4 steps): 3 s on 4 vCPUs (Intel Xeon 6975P-C).", "r²SCAN+rVV10 single point with band energies, 2 runs (2 atoms, 5×5×5 k-mesh): 2 s (bands at 47 k-points) and 2 s (bands at 11 k-points) on 4 vCPUs (AMD EPYC).", "r²SCAN+rVV10+SOC single point with band energies, 2 runs (2 atoms, 5×5×5 k-mesh): 3 s (bands at 8 k-points) and 3 s (with a search for the band edges over many further k-points) on 4 vCPUs (AMD EPYC).", "The learned potential PET-MAD, first guess at the structure, which DFT may not use (2 atoms): 12 s on 4 vCPUs (AMD EPYC).", "r²SCAN+rVV10 single point, 4 runs (2 atoms): from 4 s (9×9×9 k-mesh) to 10 s (360 k-points) on 4 vCPUs, summing to 27 s.", "r²SCAN+rVV10 relaxation (2 atoms, 6×6×6 k-mesh, 4 steps): 5 s on 4 vCPUs (Intel Xeon).", "r²SCAN+rVV10 relaxation (90 atoms, 2×2×2 k-mesh, 4 steps): 2.5 min on 16 vCPUs (Intel Xeon).", "r²SCAN+rVV10 single point with band energies, 4 runs (2 atoms): from 3 s (6×6×6 k-mesh, bands at 2 k-points) to 5 s (45 k-points, bands at 3 k-points) on 4 vCPUs (Intel Xeon), summing to 16 s.", "r²SCAN+rVV10 single point with band energies (90 atoms, 1 k-point, bands at 1 k-point): 27 s on 16 vCPUs (Intel Xeon).", "The learned potential PET-MAD, relaxations of the shaken end members, with the choice of their supercell (90 atoms): 52 s on 4 vCPUs (AMD EPYC).", "HSE06 single point with band energies, 4 runs (2 atoms, bands at 3 k-points): from 6 s (4×4×4 k-mesh) to 11 s (45 k-points) on 16 vCPUs (Intel Xeon), summing to 32 s.", "icet and the learned potential PET-MAD, search for a special quasirandom structure, and its relaxation to start DFT from (90 atoms): 54 s on 4 vCPUs (AMD EPYC).", "r²SCAN+rVV10+SOC single point with band energies, 2 runs (2 atoms, 45 k-points, bands at 3 k-points): 7 to 8 s each on 4 vCPUs (Intel Xeon).", "r²SCAN+rVV10+SOC single point with band energies (90 atoms, 1 k-point, bands at 1 k-point): 2.8 min on 16 vCPUs (Intel Xeon).", "HSE06 single point with unfolded bands (90 atoms, 1 k-point, bands at 1 k-point): 15 min on 32 vCPUs (Intel Xeon).", "Together these used 9.7 vCPU-hours.", "Of these, the runs added for a random alloy's supercell (methods run: r²SCAN+rVV10, a learned potential, HSE06, r²SCAN+rVV10+SOC) used 9.7 vCPU-hours.", "A calculation may also rest on runs that weren't added for it.", "Its runs, timed or not, include those on its pure end members."]}}